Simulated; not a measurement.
{"formula": "Ho6FeSb2", "space_group": "P-62m", "property": "optical response and colour of a metal", "method": {"name": "r²SCAN+rVV10", "program": "our DFT code", "known_error": "In our tests on 21 metals, its reflectance near 633 nm missed the measured one by 4 percentage points in the median, but by 19 to 28 in copper, TiN and AuAl₂, and in an earlier test by 38 in VN."}, "notes": ["The spectrum is that of independent particles, without local fields or spin–orbit coupling. The free electrons' damping isn't calculated, but taken as 0.1 eV. The transitions between bands are smeared by 0.1 eV, and their lifetimes, which would smooth peaks and dips, are left out.", "A reflectance is a flat surface's at normal incidence, and the colour is that of its mirror reflection in daylight. They and ε are means over polarisations. The film is free-standing and has that mean ε, and the sunlight is AM1.5G. The sphere is far smaller than the wavelength, and a value for a range is a mean over photon energy. The dip is the lowest clear local minimum from 390 to 750 nm, and its place is only rough.", "These are the figures of the magnetic order that is given, and can change much with that order. The plasma energy and colour can be far off if the moments are false. The 4f electrons of Ho are held in the core, so every transition from or to them is missing.", "The lowest plasmon is taken as the first energy at which ε₁ rises through zero with an ε₂ under 2, or under 5 if that zero is sharp. The strongest peak of energy loss can lie far higher. Over 8 eV ε₁ often grazes zero, so the plasmon can be many eV wide, and another zero could have counted. Its energy hasn't been tested against measurement.", "The remaining notes are on the crystal's structure and ground state.", "Ho is calculated as trivalent, with its 4f electrons held in the core, so their moment and levels are left out. Its PAW file is pslibrary's, regenerated with an added f projector that was set by agreement with VASP.", "r²SCAN puts the magnetic metals Cr, Fe and Co too low in energy beside many of their compounds, so one that has been made can seem unstable, most of all where that element is among its competing phases.", "The ground state's values with spin–orbit coupling are our DFT code's without it, plus the changes that VASP finds in r²SCAN, since our DFT code can't add it with our PAW files that hold 4f electrons in the core.", "r²SCAN+rVV10 can give a metal moments that are too large, or that the real one lacks, and can choose the wrong order."], "caution": "The crystal's structure or ground state is in some doubt; see the notes after the results.", "values": {"unscreened_plasma_energy_of_free_electrons_eV": 2.04, "least_unscreened_plasma_energy_over_polarisations_eV": 1.88, "polarisation_of_plasmon_and_onset": "along c", "lowest_plasmon_eV": 14.5, "interband_onset_eV": null, "reflectance_percent": {"450 nm": 36, "550 nm": 40, "633 nm": 44, "650 nm": 44}, "permittivity_at_633_nm": {"ε1": 1.7, "ε2": 13}, "dip_in_reflectance": {"wavelength_nm": 460, "reflectance_percent": 36}, "interband_ε2": {"0.5 eV": 46, "0.75 eV": 37, "1 eV": 30, "1.25 eV": 26, "1.5 eV": 19, "2 eV": 13, "3 eV": 12, "5 eV": 8.4}, "colour_CIELAB": {"L*": 70, "a*": 2, "b*": 4, "C*": 5}, "sunlight_absorbed_by_an_opaque_piece_percent": 51, "daylight_through_a_10_nm_film_percent": 37, "width_of_hyperbolic_range_eV": 0.0, "absorption_of_a_small_sphere_in_water_um2_per_um3": {"400 to 700 nm": 17, "700 to 1350 nm": 6.9}, "mean_interband_ε2_from_800_to_2500_nm": 30}, "structure": {"cell": {"a": 8.124, "c": 4.114}, "sites": [["Ho", "3f", 0.4011, 0, 0], ["Ho", "3g", 0.7627, 0, 0.5], ["Fe", "1a", 0, 0, 0], ["Sb", "2d", "1/3", "2/3", 0.5]], "relaxed_in": "r²SCAN+rVV10", "starting_structure": "a measured one from the Crystallography Open Database"}, "ground_state": {"method": "r²SCAN+rVV10", "program": "our DFT code", "energy_above_hull_meV_per_atom": 11, "magnetic_order_without_4f_moments": "ferrimagnetic", "kind_of_order_is_decided_in_this_method": false}, "notes_on_the_results": {"notes": ["The free electrons' plasma energy is 2.04 eV (1.9 across c and 2.3 along c). The plasmon is given for light polarised along c, where the crystal conducts best. That polarisation's ε₁ first rises through zero at 0.40 eV, but with an ε₂ of 36 that is too damped to count as a plasmon. The lowest zero that is sharp, or has little loss, is the plasmon at 14.50 eV.", "Up to 8 eV, the mean ε₂ of the transitions between bands has a local peak of 13 at 3.2 eV. For light polarised along c, the ε₂ of the transitions between bands is already over 1 at 0.3 eV, the lowest energy that is looked at, so no onset is given. A clear window, in which it stays under 1 just above the plasmon, is looked for only where the plasmon lies under 5 eV.", "At 633 nm, by axis, ε is 0.76 + 15i across c and 3.7 + 10i along c. Depending on the polarisation, it reflects 48% across c and 37% along c, a contrast of 11 points.", "The absorption of a small sphere of it in water has no strong, clear peak between 0.5 and 5 eV, but rises to 61 μm² per μm³ by 5 eV. The sphere's plasmon needs ε₁ near −3.5 and a small ε₂.", "From 4.54 eV to 4.90 eV, ε₁ is negative for one polarisation and positive for another, and that is the widest of several such stretches. But to count as hyperbolic it has to be larger in size than ε₂ in both, and no such range is 0.05 eV wide. Within that stretch it comes nearest at 4.72 eV, where ε is −2.6 + 10i across c and 0.72 + 9.0i along c.", "The remaining notes are on the crystal's structure and ground state.", "The magnetic order is undecided, since the lowest states are too close to rank with confidence.", "Its lanthanide's own metal may have a lower magnetic order or stacking than we have counted, which could raise the energy above the hull slightly."]}, "run_times": {"this_property": ["Our DFT code, r²SCAN+rVV10 single point with independent-particle optics (9 atoms, 576 k-points, 100 empty bands, spin-polarised): 13 min on 16 vCPUs (AMD EPYC)."]}}